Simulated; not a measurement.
{"formula": "Li2CaMgCl6", "space_group": "R3", "property": "spin–orbit splittings at the band edges", "method": {"name": "r²SCAN with spin–orbit coupling", "program": "dft", "known_error": "In our tests on 11 semiconductors with no atom heavier than tellurium, r²SCAN's split-off energies were typically 5% under the measured ones (in Carrier and Wei, arXiv:cond-mat/0403409), while its gaps are usually too narrow, and its spin splittings have had only one test against measurement (Sakano et al., arXiv:1205.3005)."}, "notes": ["The bands, and so the gap, were made self-consistent with spin–orbit coupling, with no atom moved.", "Coordinates of k are in the reciprocal axes of the conventional cell.", "The remaining notes are on the crystal's structure and ground state.", "The gap of a halide in r²SCAN is typically 25 to 35% too narrow, by our tests."], "caution": "Some of these results are doubtful; see the notes after them.", "structure": {"cell": {"a": 6.478, "c": 17.856}, "sites": [["Li", "3a", 0, 0, 0], ["Li", "3a", 0, 0, 0.4962], ["Ca", "3a", 0, 0, 0.1964], ["Mg", "3a", 0, 0, 0.6923], ["Cl", "9b", 0.0107, 0.3384, 0.7633], ["Cl", "9b", 0.0204, 0.7081, 0.6023]], "relaxed_in": "r²SCAN", "starting_structure": "a calculated one from the Alexandria database"}, "values": {"r²SCAN_gap_without_the_coupling_eV": 6.48, "r²SCAN_gap_with_the_coupling_eV": 6.45, "valence_top_at": "Γ", "conduction_bottom_at": "zone-boundary point k = (0, 0.5, 1)", "valence_spin_splitting_meV": 0, "valence_spin_splitting_coefficient_α_eV_Å": "under 0.05", "conduction_spin_splitting_meV": 0, "conduction_spin_splitting_coefficient_α_eV_Å": "under 0.05"}, "ground_state": {"method": "r²SCAN", "program": "dft", "energy_above_hull_meV_per_atom": 24, "magnetic_order": "none"}, "notes_on_the_results": {"notes": ["Without the coupling, the valence edge at Γ has three levels within 62 meV. With it, the second pair of levels there lies 50 meV lower than the first, and the third 144 meV lower. The closest fit to one threefold level has a split-off energy of 110 meV. That doesn't count as a value, since without the coupling another level lies only 242 meV beyond them, and may be among those pairs.", "Without the coupling, the conduction edge isn't a threefold level that lies clear of the other bands, so it gets no split-off energy.", "Spins at the valence edge: the band's two branches lie within 1 meV of each other. Near Γ they have no splitting that is linear in k, or one with a coefficient under 0.05 eV Å. The fit gives about 0.022, which is too small to be resolved here.", "Spins at the conduction edge: the band's two branches lie within 1 meV of each other. Near the zone-boundary point k = (0, 0.5, 1) they have no splitting that is linear in k, or one with a coefficient under 0.05 eV Å. The fit gives about 0.006, which is too small to be resolved here."]}, "run_times": {"this_property": ["r²SCAN+SOC single point with band energies (10 atoms, 50 k-points, with a search for the band edges over many further k-points): 16 s on 16 vCPUs (Intel Xeon)."]}}